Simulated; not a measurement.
{"film": "amorphous In–Ga–Zn oxide (In:Ga:Zn = 5:1:6)", "defect": "one added H", "series": "Added H atoms in amorphous In–Ga–Zn oxide (In:Ga:Zn = 5:1:6), from site to site", "method": "Plane-wave PAW DFT in our DFT code, at the one k-point (¼, ¼, ¼) and at the film's own fixed lattice. r²SCAN found the structures, with the middle of a smooth cutoff at 330 eV in the searches and then at 540 eV. HSE06, DD-PBE0 and HISS are single points at those structures, at 510 eV. DD-PBE0 has 1/ε∞ = 0.256 of exact exchange, by the film's calculated ε∞, and HISS is a double range-separated hybrid. An even number of electrons was relaxed without spin, and then tested for a lower magnetic state in r²SCAN, but in the hybrids only at saddles with a narrow gap. \"HSE06, relaxed\" is no single point, but has each structure converged again in HSE06. At each charge DFT relaxed starting structures about the site, and for a full shell that stayed there a learned potential proposed more. The lowest form at the site was taken, which needn't be the lowest in the cell. Where hops were searched, it then settled, step by step, into any lower minimum that it reaches with its electrons kept, either over less than 0.2 eV or, if that minimum is no hop away, by a way no higher than its lowest hop. Values are for the settled form unless they say otherwise. H was searched throughout one sphere, of radius 3.5 Å about an O, so its forms lie at different places. At +1 it's a hydroxyl. At −1 it was searched as H⁻ on metal, and separately as a hydroxyl beside two electrons that metals trap within 4.2 Å of the H, and a level takes the lower of those in each method unless it says otherwise. That second search mostly began by drawing two metals together as the O between them made way. It had no learned potential, hops or settling, so how fast its form arises is unknown, and charge 0 wasn't started from it. A hop moves an O or H by over 1.5 Å to another site, or changes what an H is bonded to. It keeps any trapped electrons at every minimum and saddle on its way, and in r²SCAN has a barrier back of at least 0.15 eV. Its barrier is r²SCAN's highest saddle over the start, with no zero-point energy or correction for images. Where it has several, those within 0.1 eV of that one were tested too, and some lower ones, as where its prefactor is large. Its rate adds the waiting time over any of them that lengthens the wait by a quarter or more in some method. An untested one may still be the slowest. A rate is along that one way, and counts no time in any minimum but the start. A hop's end may fall further. A single hop may be undone, so these aren't the activation energies of diffusion. Climbing-image nudged elastic bands (NEBs) ran towards the likeliest neighbouring minima. A saddle was sought at each hump, and any that converged was relaxed down both sides, until saddles, or NEBs with no hump, joined the two ends, or a few rounds had run. The lowest hops found are given, with each sort of end in turn. Rates are from harmonic transition-state theory with quantum modes and no thermal expansion, times Skodje and Truhlar's tunnelling factor for a parabolic barrier. A prefactor is one saddle's rate divided by exp(−barrier/kT), so it includes the zero-point energy, which the barrier leaves out. Every method's rate has r²SCAN's prefactor, in which any other mode within 15 cm⁻¹ of zero counts as 15. The modes are the whole cell's, at the lower cutoff. Structures and charges are r²SCAN's. In, Ga and Zn count as bonded to O within 2.65, 2.35 and 2.5 Å, and to H within 2.45, 2.2 and 2.25. A bond to O is broken or made if it passes that by 0.15 Å on both sides. Coordinates are in Å from the O, the vacant site, the H or the middle of two H.", "film's_making": "The film is modelled by 7 cubic, periodic and stoichiometric cells of 162 atoms, with no surface and no hydrogen of their own. A learned potential cooled each from a melt, at 10 K/ps from 1,900 to 700 K, at no pressure. 1 more of this film's cells was dropped for beginning to crystallise. r²SCAN relaxed the cells to zero pressure, though a cube keeps a shear stress of about 1 GPa, and aged them: it put a vacancy (neutral, and +2) or a proton at each O, or a hydride beside each metal atom, relaxed, undid that and relaxed again, and kept any form that was over 0.04 eV lower with no O–O or metal–metal bond. A wider search can still find lower ones. A sputtered or ALD film isn't made so, and its structure may differ.", "known_errors": "At 34 sites r²SCAN's search was repeated with twice the effort and another seed. Of their 50 lowest barriers, 37 stayed within 0.05 eV. The rest moved by a median of 24%, and three several-fold, mostly as the defect began in another form. At the full cutoff and with opposite finite differences, 12 hops' r²SCAN prefactors moved by 0.08 of a decade (root mean square; 20%), but the harmonic approximation itself wasn't tested. Converged again in cells eight times as large, in r²SCAN at the lower cutoff, 61 barriers moved by 0.10 eV (root mean square; 12% of their mean), and most where the defect rearranges the film widely. Nine more had saddles whose filled level lay over r²SCAN's conduction edge or within 0.3 eV of it, and at least four of those ionised. Even with their electrons kept at the defect, the nine fell by 25% on average (17% in HSE06 at those structures), and two by over 75%. At the same structures, 31 r²SCAN barriers differed in VASP by 0.05 eV (root mean square; 6%). Against the RPA at the same structures, 36 barriers of defects with H were on average 12% lower in r²SCAN, and 7 to 8% in HSE06 and DD-PBE0, while HISS's scattered by 12%. For 24 of bare vacancies, the root mean square difference was 5% in HSE06 and DD-PBE0, 10% in r²SCAN and 14% in HISS. ", "lab_check": "We found no measurement of single hops in a film, or of H⁻'s, so only H⁺'s long-range diffusion was tested. For H⁺ in crystalline In₂O₃, HSE06's diffusivity at 450 °C was 6 times the measured one, within our bar of 30 times, but its activation energy was 44% (0.21 eV) too high, which misses our bar of 25%. In amorphous InGaZnO₄, HSE06's diffusivity (a geometric mean of eight cells) was off from four measured ones by a factor of 12 (from the logarithms' root mean square), within the bar of 30, being about 12 times too low at 100 °C and 19 times too high at 400. Its activation energy was 54% (0.44 eV) over the slope through those four, which misses the bar of 25%, and the other methods' were 46 to 68% over. The search was widened after the first comparison, in which HSE06 had a factor of 14 and 61%. The four are from one study, by way of a later paper's figure, of films rich in H whose ratio we took to be 1:1:1, and don't lie on one line: deuterium's slope up to 200 °C is 0.89 eV, and H's from 300 °C is 1.29. In crystalline ZnO, where we set no bar as measured slopes disagree, HSE06's diffusivity at 300 °C was about 85 times two measured ones, which traps may lower. Models of films' anneals and transistors' drift that were built on like calculations have missed their tests against measurements.", "cell": {"atoms": "In30 Ga6 Zn36 O90", "side_Å": 12.76, "film's_density_g/cm³": 6.14}, "site": "cell 2, site 133, an O that was chosen at random, apart from its cell's others", "charges": [{"charge": "+1", "start": {"hydrogen_is": "a hydroxyl", "hydrogen": [{"nearest_O_Å": 0.984, "next_O_Å": 1.99, "between_those_O_Å": 2.95, "nearest_O's_metals": "Ga at 2.05 Å (5 O), Zn at 2.12 Å (5 O), In at 2.22 Å (5 O)", "Bader_charge_e": 0.62}]}, "search": "13 relaxations at neighbouring places, 23 NEBs and 28 saddles", "hops": [{"hop": "the proton moves to another O", "saddles_on_the_way": 1, "H_moves_Å": [1.05], "film's_change": {"furthest_move": "Zn by 0.53 Å", "move_over_0.5_Å": "1 Zn", "bonds_broken": "1 Zn–O"}, "saddle": {"its_unstable_mode_moves_most": "H", "hydrogen": [{"nearest_O_Å": 1.249, "next_O_Å": 1.26, "between_those_O_Å": 2.51, "nearest_O's_metals": "Ga at 1.94 Å (4 O), Zn at 1.99 Å (4 O), Zn at 2.14 Å (5 O)", "Bader_charge_e": 0.62}], "atoms_within_3.5_Å_of_the_moving_H_xyz": "H 0.00 0.00 0.00; O 0.80 -0.06 0.96; O -0.86 0.04 -0.92; Zn -0.25 -1.23 2.18; Zn -2.62 0.06 0.10; Zn 1.88 1.49 -1.19; O -1.98 -0.27 1.93; Ga 1.18 1.44 2.12; Ga -1.33 1.67 -2.00; Zn 2.85 -0.62 0.68; O 2.74 -0.19 -1.45; O 0.51 2.00 -2.50; O -0.45 -2.92 1.36; In -1.48 -1.33 -2.58; O -0.36 2.40 2.28; O 2.51 1.95 0.99", "imaginary_wavenumber_cm⁻¹": 1157}, "end": {"hydrogen_is": "a hydroxyl", "hydrogen": [{"nearest_O_Å": 0.988, "next_O_Å": 1.96, "between_those_O_Å": 2.93, "nearest_O's_metals": "Ga at 1.96 Å (4 O), Zn at 2.02 Å (4 O), Zn at 2.12 Å (5 O)", "Bader_charge_e": 0.62}]}, "end_over_the_start_eV": {"r²SCAN": 0.02, "HSE06": 0.02, "DD-PBE0": 0.02, "HISS": 0.02, "HSE06, relaxed": 0.02}, "barrier_eV": {"r²SCAN": 0.31, "HSE06": 0.37, "DD-PBE0": 0.38, "HISS": 0.51, "HSE06, relaxed": 0.37}, "barrier's_range_across_methods": {"eV": 0.2, "percent_of_their_mean": 52}, "zero-point_change_eV": -0.15, "rates": {"100 °C": {"prefactor_THz": 1300.0, "log10_of_the_rate_per_second": {"r²SCAN": 11.0, "HSE06": 10.2, "DD-PBE0": 10.0, "HISS": 8.2, "HSE06, relaxed": 10.1}, "range_in_decades": 2.7, "H's_rate_over_D's": 5.4}, "250 °C": {"prefactor_THz": 280.0, "log10_of_the_rate_per_second": {"r²SCAN": 11.5, "HSE06": 10.9, "DD-PBE0": 10.8, "HISS": 9.5, "HSE06, relaxed": 10.8}, "range_in_decades": 2.0, "H's_rate_over_D's": 3.3}, "400 °C": {"prefactor_THz": 130.0, "log10_of_the_rate_per_second": {"r²SCAN": 11.8, "HSE06": 11.4, "DD-PBE0": 11.3, "HISS": 10.3, "HSE06, relaxed": 11.3}, "range_in_decades": 1.5, "H's_rate_over_D's": 2.5}}}, {"hop": "the proton moves to another O", "saddles_on_the_way": 1, "H_moves_Å": [1.66], "film's_change": {"furthest_move": "O by 1.54 Å", "move_over_0.5_Å": "2 O", "bonds_broken": "1 In–O and 1 Zn–O"}, "saddle": {"its_unstable_mode_moves_most": "H", "hydrogen": [{"nearest_O_Å": 1.205, "next_O_Å": 1.29, "between_those_O_Å": 2.47, "nearest_O's_metals": "Zn at 1.95 Å (4 O), In at 2.11 Å (5 O), Ga at 2.27 Å (5 O)", "Bader_charge_e": 0.62}], "atoms_within_3.5_Å_of_the_moving_H_xyz": "H 0.00 0.00 0.00; O -0.81 0.88 -0.15; O 0.71 -1.07 -0.09; In -1.55 -0.18 -1.82; In 2.17 -0.66 -1.49; O 0.40 -0.13 -2.70; Zn 1.13 -1.89 1.66; O -1.69 -2.08 -0.77; Zn -2.34 1.13 1.04; O 1.14 1.01 2.43; Zn -1.89 -2.07 1.21; O 2.85 1.09 -0.57; O -0.55 -1.72 2.57; Zn 1.89 2.66 -0.08; Zn -0.20 -0.02 3.34; Ga -1.31 2.89 -1.07; In -0.02 -3.27 -0.81; O 0.54 3.10 -1.44; O -3.21 -0.66 1.15", "imaginary_wavenumber_cm⁻¹": 1088}, "end": {"hydrogen_is": "a hydroxyl", "hydrogen": [{"nearest_O_Å": 0.979, "next_O_Å": 2.04, "between_those_O_Å": 2.98, "nearest_O's_metals": "Zn at 2.07 Å (4 O), In at 2.11 Å (6 O), In at 2.43 Å (5 O)", "Bader_charge_e": 0.6}]}, "end_over_the_start_eV": {"r²SCAN": 0.14, "HSE06": 0.14, "DD-PBE0": 0.13, "HISS": 0.08, "HSE06, relaxed": 0.14}, "barrier_eV": {"r²SCAN": 0.61, "HSE06": 0.66, "DD-PBE0": 0.67, "HISS": 0.72, "HSE06, relaxed": 0.66}, "barrier's_range_across_methods": {"eV": 0.11, "percent_of_their_mean": 16}, "zero-point_change_eV": -0.12, "rates": {"100 °C": {"prefactor_THz": 1400.0, "log10_of_the_rate_per_second": {"r²SCAN": 6.8, "HSE06": 6.2, "DD-PBE0": 6.1, "HISS": 5.4, "HSE06, relaxed": 6.2}, "range_in_decades": 1.4, "H's_rate_over_D's": 5.6}, "250 °C": {"prefactor_THz": 350.0, "log10_of_the_rate_per_second": {"r²SCAN": 8.6, "HSE06": 8.2, "DD-PBE0": 8.1, "HISS": 7.6, "HSE06, relaxed": 8.2}, "range_in_decades": 1.0, "H's_rate_over_D's": 3.2}, "400 °C": {"prefactor_THz": 180.0, "log10_of_the_rate_per_second": {"r²SCAN": 9.7, "HSE06": 9.3, "DD-PBE0": 9.3, "HISS": 8.9, "HSE06, relaxed": 9.3}, "range_in_decades": 0.8, "H's_rate_over_D's": 2.4}}}, {"hop": "the proton moves to another O", "saddles_on_the_way": 1, "H_moves_Å": [1.47], "film's_change": {"furthest_move": "O by 0.97 Å", "move_over_0.5_Å": "1 O", "bonds_broken": "1 Zn–O"}, "saddle": {"its_unstable_mode_moves_most": "H", "hydrogen": [{"nearest_O_Å": 1.216, "next_O_Å": 1.26, "between_those_O_Å": 2.46, "nearest_O's_metals": "Zn at 2.01 Å (4 O), In at 2.11 Å (5 O), Ga at 2.14 Å (5 O)", "Bader_charge_e": 0.62}], "atoms_within_3.5_Å_of_the_moving_H_xyz": "H 0.00 0.00 0.00; O -0.47 0.84 -0.74; O 0.20 -1.00 0.74; Zn -2.11 1.12 0.39; Zn 0.36 -0.08 2.45; Zn -1.35 -2.14 0.45; In -1.00 -0.30 -2.43; O 1.73 1.05 1.74; O -1.41 0.87 2.22; Zn 1.74 -2.11 0.66; O -2.73 -0.78 0.43; O -1.03 -2.23 -1.51; Ga -0.84 2.72 -1.70; O 0.99 -0.32 -3.24", "imaginary_wavenumber_cm⁻¹": 1003}, "end": {"hydrogen_is": "a hydroxyl", "hydrogen": [{"nearest_O_Å": 0.985, "next_O_Å": 1.98, "between_those_O_Å": 2.91, "nearest_O's_metals": "Zn at 1.95 Å (4 O), Zn at 2.00 Å (4 O), Zn at 2.00 Å (4 O)", "Bader_charge_e": 0.62}]}, "end_over_the_start_eV": {"r²SCAN": 0.53, "HSE06": 0.55, "DD-PBE0": 0.55, "HISS": 0.55}, "barrier_eV": {"r²SCAN": 0.81, "HSE06": 0.87, "DD-PBE0": 0.87, "HISS": 0.94}, "barrier's_range_across_methods": {"eV": 0.13, "percent_of_their_mean": 15}, "zero-point_change_eV": -0.11, "rates": {"100 °C": {"prefactor_THz": 210.0, "log10_of_the_rate_per_second": {"r²SCAN": 3.4, "HSE06": 2.6, "DD-PBE0": 2.5, "HISS": 1.6}, "range_in_decades": 1.8, "H's_rate_over_D's": 5.0}, "250 °C": {"prefactor_THz": 56.0, "log10_of_the_rate_per_second": {"r²SCAN": 5.9, "HSE06": 5.4, "DD-PBE0": 5.3, "HISS": 4.7}, "range_in_decades": 1.3, "H's_rate_over_D's": 3.1}, "400 °C": {"prefactor_THz": 29.0, "log10_of_the_rate_per_second": {"r²SCAN": 7.4, "HSE06": 7.0, "DD-PBE0": 6.9, "HISS": 6.4}, "range_in_decades": 1.0, "H's_rate_over_D's": 2.4}}, "notes": ["At the saddle, relaxing in HSE06 led to another structure, with a move of 0.6 Å, so that has no value.", "At the end, relaxing in HSE06 led to another structure, with a move of 0.6 Å, so that has no value."]}]}, {"charge": "−1", "start": {"hydrogen_is": "H on metal", "hydrogen": [{"nearest_O_Å": 2.669, "its_metals": "Zn at 1.68 Å (3 O), In at 1.96 Å (5 O)", "Bader_charge_e": -0.45}]}, "search": "81 relaxations at neighbouring places, 19 NEBs and 23 saddles", "ionising": "It can give electrons to the conduction band, as it becomes a hydroxyl. In r²SCAN the lowest such way found has its top 1.38 eV over the start. That is only an upper bound, and has no rate, since the band lies well over its true edge at this k-point.", "hops": [{"hop": "H moves among the metals", "saddles_on_the_way": 1, "H_moves_Å": [2.14], "film's_change": {"furthest_move": "O by 1.37 Å", "move_over_0.5_Å": "2 O and 1 Zn", "bonds_broken": "1 In–O", "bonds_made": "1 In–O and 2 Zn–O"}, "saddle": {"its_unstable_mode_moves_most": "H", "hydrogen": [{"nearest_O_Å": 2.452, "its_metals": "In at 1.87 Å (4 O)", "Bader_charge_e": -0.4}], "atoms_within_3.5_Å_of_the_moving_H_xyz": "H 0.00 0.00 0.00; In -1.18 0.30 -1.42; Zn 1.23 -1.48 1.33; O -0.43 2.41 0.09; O -1.51 -1.78 -0.76; Zn -1.78 -1.61 1.18; O 0.63 0.28 -2.61; O -0.34 -1.23 2.42; O 1.92 -1.98 -0.55; In 2.43 -0.21 -1.47; Zn -2.04 1.83 1.02; O -2.96 -0.06 1.04; In 0.11 -3.03 -0.93; O 1.28 1.60 2.43; Zn 0.01 0.45 3.22; O 2.84 1.57 -0.47; Zn 1.50 2.98 -0.20", "imaginary_wavenumber_cm⁻¹": 155}, "end": {"hydrogen_is": "H on metal", "hydrogen": [{"nearest_O_Å": 2.354, "its_metals": "Zn at 1.72 Å (4 O), In at 1.78 Å (4 O)", "Bader_charge_e": -0.39}]}, "end_over_the_start_eV": {"r²SCAN": 0.41, "HSE06": 0.33, "DD-PBE0": 0.33, "HISS": 0.21, "HSE06, relaxed": 0.3}, "barrier_eV": {"r²SCAN": 0.93, "HSE06": 0.96, "DD-PBE0": 0.97, "HISS": 1.04, "HSE06, relaxed": 0.96}, "barrier's_range_across_methods": {"eV": 0.11, "percent_of_their_mean": 11}, "zero-point_change_eV": -0.07, "rates": {"100 °C": {"prefactor_THz": 120.0, "log10_of_the_rate_per_second": {"r²SCAN": 1.5, "HSE06": 1.1, "DD-PBE0": 1.1, "HISS": 0.1, "HSE06, relaxed": 1.1}, "range_in_decades": 1.4, "H's_rate_over_D's": 1.3}, "250 °C": {"prefactor_THz": 90.0, "log10_of_the_rate_per_second": {"r²SCAN": 5.0, "HSE06": 4.7, "DD-PBE0": 4.7, "HISS": 4.0, "HSE06, relaxed": 4.7}, "range_in_decades": 1.0, "H's_rate_over_D's": 1.2}, "400 °C": {"prefactor_THz": 79.0, "log10_of_the_rate_per_second": {"r²SCAN": 6.9, "HSE06": 6.7, "DD-PBE0": 6.7, "HISS": 6.1, "HSE06, relaxed": 6.7}, "range_in_decades": 0.8, "H's_rate_over_D's": 1.2}}}, {"hop": "H moves among the metals", "saddles_on_the_way": 1, "H_moves_Å": [3.86], "film's_change": {"furthest_move": "O by 1.03 Å", "move_over_0.5_Å": "1 O", "bonds_made": "1 Zn–O"}, "saddle": {"its_unstable_mode_moves_most": "H", "hydrogen": [{"nearest_O_Å": 2.069, "its_metals": "In at 1.82 Å (5 O), In at 2.06 Å (5 O)", "Bader_charge_e": -0.4}], "atoms_within_3.5_Å_of_the_moving_H_xyz": "H 0.00 0.00 0.00; In -1.29 1.28 -0.04; In -0.05 -1.92 0.74; O 0.78 1.56 -1.11; O -1.71 -0.74 1.13; O 0.40 -2.00 -1.28; O 1.88 -1.00 1.17; In 2.35 0.75 0.17; In 0.93 -0.26 -2.36; O -0.89 2.70 1.45; O -3.29 0.55 -0.83; O -0.90 0.05 -3.34", "imaginary_wavenumber_cm⁻¹": 392}, "end": {"hydrogen_is": "H on metal", "hydrogen": [{"nearest_O_Å": 2.321, "its_metals": "Zn at 1.72 Å (4 O), In at 1.86 Å (5 O)", "Bader_charge_e": -0.42}]}, "end_over_the_start_eV": {"r²SCAN": 0.43, "HSE06": 0.31, "DD-PBE0": 0.31, "HISS": 0.23, "HSE06, relaxed": 0.31}, "barrier_eV": {"r²SCAN": 1.67, "HSE06": 1.55, "DD-PBE0": 1.56, "HISS": 1.52, "HSE06, relaxed": 1.55}, "barrier's_range_across_methods": {"eV": 0.14, "percent_of_their_mean": 9}, "zero-point_change_eV": 0.01, "rates": {"100 °C": {"prefactor_THz": 14.0, "log10_of_the_rate_per_second": {"r²SCAN": -9.4, "HSE06": -7.8, "DD-PBE0": -7.9, "HISS": -7.4, "HSE06, relaxed": -7.8}, "range_in_decades": 2.0, "H's_rate_over_D's": 1.4}, "250 °C": {"prefactor_THz": 16.0, "log10_of_the_rate_per_second": {"r²SCAN": -2.9, "HSE06": -1.7, "DD-PBE0": -1.8, "HISS": -1.5, "HSE06, relaxed": -1.7}, "range_in_decades": 1.4, "H's_rate_over_D's": 1.3}, "400 °C": {"prefactor_THz": 18.0, "log10_of_the_rate_per_second": {"r²SCAN": 0.8, "HSE06": 1.6, "DD-PBE0": 1.6, "HISS": 1.8, "HSE06, relaxed": 1.7}, "range_in_decades": 1.1, "H's_rate_over_D's": 1.3}}}]}], "note_on_the_runs": "A run of rough relaxations has up to four, with the time of all and the steps of the longest.", "run_times": ["rough r²SCAN relaxations of a search, in our DFT code, 28 runs (163 atoms): 119 to 598 s each on 8 vCPUs (AMD EPYC).", "rough r²SCAN bands, with their saddles and descents, in our DFT code, 42 runs (163 atoms): 244 to 3,092 s each on 8 vCPUs (AMD EPYC).", "r²SCAN saddle search and single point, in our DFT code, 6 runs (163 atoms): 230 to 602 s each on 8 vCPUs (AMD EPYC).", "single points in HSE06, DD-PBE0, HISS, with the search for lower states, in our DFT code, 10 runs (163 atoms): 37 to 57 s each on one H200.", "HSE06 saddle search and single point, in our DFT code, 5 runs (163 atoms): 27 to 41 s each on one H200.", "r²SCAN relaxation and single point, in our DFT code, 5 runs (163 atoms): 203 to 337 s each on 8 vCPUs (AMD EPYC).", "HSE06 relaxation and single point, in our DFT code, 5 runs (163 atoms): 20 to 28 s each on one H200.", "the whole cell's rough r²SCAN force constants, by finite differences, in our DFT code, 7 runs (163 atoms): 154 to 187 s each on one H200."]}